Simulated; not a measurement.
{"formula": "Ni2O(SO4)", "space_group": "I4_1/amd", "property": "Bader charges", "method": {"name": "r²SCAN+U (U = 2.4 eV on Ni), with Bader's analysis of the density", "program": "our DFT code", "known_error": "In our tests on over 100 crystals, our DFT code's and VASP's mean charges of an element differed by 0.01 e in the median, and by about 0.3 e at most, in perchlorates, where our DFT code's match a calculation with all the electrons."}, "notes": ["Sites are numbered by element in the order of the structure's list, and are given only where an element's atoms differ by 0.05 e or more.", "A Bader charge is not an oxidation state: in a salt it's usually smaller, and in an alloy it also counts how the atoms share the space.", "Our own script averages the atoms' charges, and gives any maximum of the density on a bond between two like atoms of a non-metal or metalloid to those atoms.", "The remaining notes are on the crystal's structure and ground state.", "In our tests on oxides of divalent Mn or Ni, the gap in r²SCAN with a U was mostly too narrow, by up to 1.8 eV.", "r²SCAN+U can choose the wrong magnetic order, or give one to a crystal that really has none."], "values": {"mean_charges_e": {"Ni": 1.38, "S": 4.12, "O": -1.38}, "charges_of_unlike_sites_e": {"O1": -1.24, "O2": -1.41}, "mean_basin_volumes_Å3": {"Ni": 9.2, "S": 3.4, "O": 13.1}}, "structure": {"origin_choice": 2, "cell": {"a": 5.422, "c": 11.876}, "sites": [["Ni", "8c", 0, 0, 0], ["S", "4b", 0, 0.25, 0.375], ["O", "4a", 0, 0.75, 0.125], ["O", "16h", 0, 0.0239, 0.3059]], "relaxed_in": "r²SCAN+U (U = 2.4 eV on Ni)", "starting_structure": "a calculated one from the Alexandria database"}, "ground_state": {"method": "r²SCAN+U", "program": "our DFT code", "energy_above_hull_meV_per_atom": 73, "magnetic_order": "antiferromagnetic"}, "run_times": {"this_property": ["Our DFT code, r²SCAN+U single point with Bader charges (16 atoms, 200 k-points, spin-polarised): 25 s on 16 vCPUs (AMD EPYC)."]}}